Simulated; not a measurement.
{"material": "Nb(110) on Ta₂Si(101) (CuAl₂ structure)", "family": "metal films on silicides and a germanide", "design": {"metal": "Nb(110)", "substrate": "Ta2Si(101)"}, "interface": "Nb(110) on Ta₂Si(101) (CuAl₂ structure)", "metal_structure": "bcc", "model": "A clean film on a clean face, at 0 K. It is strained to a common cell with at least six of its atoms to a layer, and never to a smaller one or a multiple of that, even where the two lattices match, so it usually meets the face at many different sites. The work of adhesion is the work to part them, or twice the metal's surface energy if that is less. The contact angle follows from it by the Young–Dupré equation.", "method": "r²SCAN+rVV10 with PAW at 450 eV, in the DFT code. The learned potential PET-MAD searched for the face's reconstruction and the film's placing, and DFT relaxed the lowest that it found, with the ceramic's lower half held and the film's outer layers rigid. There is no dipole correction. Each material's crystal and surface energy, and an insulator's band edges, were calculated once beforehand, and aren't among this design's timed runs.", "check_against_measurements": {"summary": "No measurement of wetting was found for these crystals, so the values are unchecked. On insulating oxides and halides, the same method's changes were 0.73 J/m² off, against 0.84 for predicting none.", "properties": {}}, "known_limit": "The work to part is the strained film's, while the metal's surface energy is the unstrained one. The contact angle, the cap on the work of adhesion and any interface energy therefore mix the two, and may be biased where the strain changes the film's area by over 5%, as it does in this cell. The size of that bias wasn't calculated.", "work_of_adhesion_J_per_m2": 4.5, "work_to_part_J_per_m2": 4.5, "work_to_part_before_sides_relax_J_per_m2": 5.42, "work_to_part_by_PET_MAD_J_per_m2": 3.96, "given_back_as_sides_relax_J_per_m2": {"film": 0.74, "ceramic": 0.19}, "contact_angle_degrees": 36, "metal_surface_energy_J_per_m2": 2.48, "ceramic_surface_energy_mean_of_both_faces_J_per_m2": 3.06, "first_layer_above_highest_ceramic_atom_angstrom": 1.9, "first_layer_to_nearest_ceramic_atom": {"Nb–Ta": {"least_angstrom": 2.55, "mean_angstrom": 2.78, "film_atoms": 15, "film_atoms_near_the_least": 12, "near_means_within_angstrom": 0.35}, "Nb–Si": {"least_angstrom": 2.51, "mean_angstrom": 2.73, "film_atoms": 15, "film_atoms_near_the_least": 13, "near_means_within_angstrom": 0.35}}, "in_the_top_angstrom_of_a_cell_of_the_bare_face": "1 Si and 2 Ta", "area_angstrom2": 122.4, "film_principal_strains": [0.0478, 0.0137], "angle_as_laid_between_film_shortest_in_plane_bond_and_face_shortest_repeat_degrees": 19.4, "k_mesh": [3, 2, 1], "crystals": ["Ta₂Si is indexed in I4/mcm, with a = 6.153 Å, c = 5.041 Å, as DFT relaxed it. It started from the Materials Project's entry mp-2783, which PET-MAD relaxed first."], "structure_relaxed_by_PET_MAD": {"cell_angstrom": [[2.502, 9.734, 0.0], [-11.32, 4.867, 0.0], [0.0, 0.0, 30.109]], "elements": ["Ta", "Ta", "Ta", "Ta", "Ta", "Si", "Si", "Si", "Si", "Si", "Ta", "Ta", "Ta", "Ta", "Ta", "Ta", "Ta", "Ta", "Ta", "Ta", "Si", "Si", "Si", "Si", "Si", "Ta", "Ta", "Ta", "Ta", "Ta", "Ta", "Ta", "Ta", "Ta", "Ta", "Si", "Si", "Si", "Si", "Si", "Ta", "Ta", "Ta", "Ta", "Ta", "Ta", "Ta", "Ta", "Ta", "Ta", "Si", "Si", "Si", "Si", "Si", "Ta", "Ta", "Ta", "Ta", "Ta", "Ta", "Ta", "Ta", "Ta", "Ta", "Si", "Si", "Si", "Si", "Si", "Ta", "Ta", "Ta", "Ta", "Ta", "Ta", "Ta", "Ta", "Ta", "Ta", "Si", "Si", "Si", "Si", "Si", "Ta", "Ta", "Ta", "Ta", "Ta", "Nb", "Nb", "Nb", "Nb", "Nb", "Nb", "Nb", "Nb", "Nb", "Nb", "Nb", "Nb", "Nb", "Nb", "Nb", "Nb", "Nb", "Nb", "Nb", "Nb", "Nb", "Nb", "Nb", "Nb", "Nb", "Nb", "Nb", "Nb", "Nb", "Nb", "Nb", "Nb", "Nb", "Nb", "Nb", "Nb", "Nb", "Nb", "Nb", "Nb", "Nb", "Nb", "Nb", "Nb", "Nb", "Nb", "Nb", "Nb", "Nb", "Nb", "Nb", "Nb", "Nb", "Nb", "Nb", "Nb", "Nb", "Nb", "Nb", "Nb"], "positions_angstrom": [[-7.037, 8.052, 5.583], [-8.3, 12.919, 5.583], [-0.745, 3.185, 5.583], [-2.009, 8.052, 5.583], [-5.773, 3.185, 5.583], [-4.469, 7.324, 5.5], [-5.733, 12.191, 5.5], [-9.498, 7.324, 5.5], [0.559, 7.324, 5.5], [-3.206, 2.457, 5.5], [-3.141, 5.078, 6.112], [-4.404, 9.945, 6.112], [-8.169, 5.078, 6.112], [-9.432, 9.945, 6.112], [0.624, 9.945, 6.112], [-5.733, 5.706, 7.254], [-6.996, 10.573, 7.254], [-10.761, 5.706, 7.254], [-0.705, 5.706, 7.254], [-1.968, 10.573, 7.254], [-5.654, 8.31, 7.668], [-6.917, 13.177, 7.668], [0.638, 3.444, 7.668], [-0.626, 8.31, 7.668], [-4.39, 3.444, 7.668], [-3.166, 7.62, 7.96], [-4.429, 12.487, 7.96], [-8.194, 7.62, 7.96], [1.862, 7.62, 7.96], [-1.903, 2.754, 7.96], [-3.175, 5.107, 9.278], [-4.438, 9.974, 9.278], [-8.203, 5.107, 9.278], [-9.466, 9.974, 9.278], [0.59, 9.974, 9.278], [-6.957, 9.272, 9.57], [-8.22, 14.139, 9.57], [-0.665, 4.405, 9.57], [-1.928, 9.272, 9.57], [-5.693, 4.405, 9.57], [-5.664, 7.001, 9.935], [-6.927, 11.867, 9.935], [-10.692, 7.001, 9.935], [-0.636, 7.001, 9.935], [-4.4, 2.134, 9.935], [-3.219, 7.614, 11.178], [-4.483, 12.464, 11.172], [-8.258, 7.613, 11.162], [1.802, 7.626, 11.182], [-1.966, 2.76, 11.192], [-1.887, 5.369, 11.57], [-3.158, 10.22, 11.57], [-6.94, 5.339, 11.543], [-8.195, 10.224, 11.557], [-0.645, 0.5, 11.57], [-5.686, 9.498, 11.874], [-9.468, 4.624, 11.88], [0.608, 4.648, 11.888], [-0.658, 9.513, 11.904], [-4.407, 4.642, 11.892], [-5.663, 7.015, 13.1], [-6.921, 11.885, 13.151], [-10.686, 7.044, 13.148], [-0.619, 7.059, 13.191], [-4.385, 2.171, 13.177], [-3.141, 6.324, 13.468], [-4.452, 11.131, 13.473], [-8.231, 6.284, 13.438], [-9.462, 11.182, 13.468], [-1.921, 1.451, 13.511], [-3.07, 8.909, 13.873], [-6.93, 4.001, 13.808], [-8.118, 8.893, 13.833], [1.941, 8.936, 13.867], [-1.79, 4.068, 13.861], [-5.693, 9.409, 15.123], [-9.468, 4.622, 15.182], [0.649, 4.704, 15.19], [-0.708, 9.675, 15.321], [-4.473, 4.651, 14.954], [-4.411, 7.173, 15.438], [-5.672, 12.102, 15.558], [-9.35, 7.347, 15.575], [0.674, 7.46, 15.608], [-3.115, 2.599, 15.705], [-1.809, 6.637, 15.719], [-3.149, 11.461, 15.634], [-6.912, 6.409, 15.588], [-8.158, 11.385, 15.658], [-0.556, 1.827, 15.636], [-4.385, 13.574, 17.344], [-6.336, 15.579, 17.716], [2.091, 9.197, 17.262], [0.417, 11.423, 17.95], [-1.728, 13.952, 17.693], [-3.256, 16.805, 17.794], [-5.476, 18.688, 17.314], [3.101, 12.733, 17.855], [0.966, 14.239, 17.277], [-0.782, 18.438, 17.083], [-2.808, 20.175, 17.668], [-7.158, 12.467, 17.869], [3.72, 15.848, 17.754], [1.859, 18.094, 17.855], [-2.342, 11.008, 18.047], [-4.785, 11.691, 19.997], [-6.679, 13.865, 20.042], [1.821, 7.868, 19.965], [-0.103, 10.085, 20.114], [-1.98, 12.591, 20.095], [-3.894, 14.891, 19.976], [-5.792, 17.097, 19.958], [2.684, 11.081, 20.031], [0.75, 13.436, 20.025], [-1.184, 15.826, 19.884], [-3.115, 18.183, 19.982], [-5.089, 20.306, 19.98], [3.512, 14.358, 20.03], [1.547, 16.562, 19.988], [-0.386, 18.984, 20.036], [-4.355, 13.163, 22.279], [-6.286, 15.434, 22.279], [2.27, 9.594, 22.279], [0.339, 11.865, 22.279], [-1.591, 14.136, 22.279], [-3.522, 16.408, 22.279], [-5.452, 18.679, 22.279], [3.104, 12.838, 22.279], [1.173, 15.11, 22.279], [-0.757, 17.381, 22.279], [-2.688, 19.652, 22.279], [-7.12, 12.19, 22.279], [3.937, 16.083, 22.279], [2.007, 18.354, 22.279], [-2.425, 10.892, 22.279], [-4.772, 11.541, 24.609], [-6.703, 13.812, 24.609], [1.853, 7.972, 24.609], [-0.078, 10.243, 24.609], [-2.008, 12.514, 24.609], [-3.938, 14.785, 24.609], [-5.869, 17.056, 24.609], [2.687, 11.216, 24.609], [0.756, 13.487, 24.609], [-1.174, 15.759, 24.609], [-3.104, 18.03, 24.609], [-5.035, 20.301, 24.609], [3.52, 14.461, 24.609], [1.59, 16.732, 24.609], [-0.34, 19.003, 24.609]]}, "structure_relaxed_by_DFT": {"cell_angstrom": [[2.502, 9.734, 0.0], [-11.32, 4.867, 0.0], [0.0, 0.0, 30.109]], "elements": ["Ta", "Ta", "Ta", "Ta", "Ta", "Si", "Si", "Si", "Si", "Si", "Ta", "Ta", "Ta", "Ta", "Ta", "Ta", "Ta", "Ta", "Ta", "Ta", "Si", "Si", "Si", "Si", "Si", "Ta", "Ta", "Ta", "Ta", "Ta", "Ta", "Ta", "Ta", "Ta", "Ta", "Si", "Si", "Si", "Si", "Si", "Ta", "Ta", "Ta", "Ta", "Ta", "Ta", "Ta", "Ta", "Ta", "Ta", "Si", "Si", "Si", "Si", "Si", "Ta", "Ta", "Ta", "Ta", "Ta", "Ta", "Ta", "Ta", "Ta", "Ta", "Si", "Si", "Si", "Si", "Si", "Ta", "Ta", "Ta", "Ta", "Ta", "Ta", "Ta", "Ta", "Ta", "Ta", "Si", "Si", "Si", "Si", "Si", "Ta", "Ta", "Ta", "Ta", "Ta", "Nb", "Nb", "Nb", "Nb", "Nb", "Nb", "Nb", "Nb", "Nb", "Nb", "Nb", "Nb", "Nb", "Nb", "Nb", "Nb", "Nb", "Nb", "Nb", "Nb", "Nb", "Nb", "Nb", "Nb", "Nb", "Nb", "Nb", "Nb", "Nb", "Nb", "Nb", "Nb", "Nb", "Nb", "Nb", "Nb", "Nb", "Nb", "Nb", "Nb", "Nb", "Nb", "Nb", "Nb", "Nb", "Nb", "Nb", "Nb", "Nb", "Nb", "Nb", "Nb", "Nb", "Nb", "Nb", "Nb", "Nb", "Nb", "Nb", "Nb"], "positions_angstrom": [[-7.037, 8.052, 5.583], [-8.3, 12.919, 5.583], [-0.745, 3.185, 5.583], [-2.009, 8.052, 5.583], [-5.773, 3.185, 5.583], [-4.469, 7.324, 5.5], [-5.733, 12.191, 5.5], [-9.498, 7.324, 5.5], [0.559, 7.324, 5.5], [-3.206, 2.457, 5.5], [-3.141, 5.078, 6.112], [-4.404, 9.945, 6.112], [-8.169, 5.078, 6.112], [-9.432, 9.945, 6.112], [0.624, 9.945, 6.112], [-5.733, 5.706, 7.254], [-6.996, 10.573, 7.254], [-10.761, 5.706, 7.254], [-0.705, 5.706, 7.254], [-1.968, 10.573, 7.254], [-5.654, 8.31, 7.668], [-6.917, 13.177, 7.668], [0.638, 3.444, 7.668], [-0.626, 8.31, 7.668], [-4.39, 3.444, 7.668], [-3.166, 7.62, 7.96], [-4.429, 12.487, 7.96], [-8.194, 7.62, 7.96], [1.862, 7.62, 7.96], [-1.903, 2.754, 7.96], [-3.175, 5.107, 9.278], [-4.438, 9.974, 9.278], [-8.203, 5.107, 9.278], [-9.466, 9.974, 9.278], [0.59, 9.974, 9.278], [-6.957, 9.272, 9.57], [-8.22, 14.139, 9.57], [-0.665, 4.405, 9.57], [-1.928, 9.272, 9.57], [-5.693, 4.405, 9.57], [-5.664, 7.001, 9.935], [-6.927, 11.867, 9.935], [-10.692, 7.001, 9.935], [-0.636, 7.001, 9.935], [-4.4, 2.134, 9.935], [-3.197, 7.624, 11.206], [-4.462, 12.479, 11.198], [-8.226, 7.626, 11.189], [1.831, 7.637, 11.202], [-1.938, 2.766, 11.215], [-1.895, 5.371, 11.572], [-3.165, 10.226, 11.574], [-6.944, 5.35, 11.554], [-8.202, 10.234, 11.556], [-0.653, 0.508, 11.568], [-5.698, 9.524, 11.858], [-9.47, 4.659, 11.866], [0.606, 4.677, 11.874], [-0.666, 9.537, 11.878], [-4.422, 4.678, 11.877], [-5.679, 7.015, 13.131], [-6.947, 11.876, 13.162], [-10.719, 7.039, 13.161], [-0.646, 7.046, 13.192], [-4.406, 2.162, 13.192], [-3.156, 6.328, 13.491], [-4.471, 11.145, 13.473], [-8.249, 6.309, 13.451], [-9.488, 11.201, 13.473], [-1.94, 1.45, 13.51], [-3.107, 8.922, 13.876], [-6.96, 4.02, 13.828], [-8.15, 8.931, 13.834], [1.923, 8.953, 13.859], [-1.816, 4.076, 13.861], [-5.706, 9.451, 15.145], [-9.483, 4.672, 15.202], [0.624, 4.754, 15.216], [-0.712, 9.717, 15.335], [-4.509, 4.681, 14.972], [-4.422, 7.215, 15.461], [-5.718, 12.134, 15.56], [-9.385, 7.385, 15.566], [0.648, 7.49, 15.591], [-3.155, 2.633, 15.735], [-1.816, 6.65, 15.734], [-3.185, 11.512, 15.622], [-6.941, 6.44, 15.596], [-8.199, 11.396, 15.659], [-0.59, 1.836, 15.646], [-4.412, 13.586, 17.368], [-6.362, 15.602, 17.705], [2.085, 9.211, 17.307], [0.435, 11.488, 17.957], [-1.742, 14.017, 17.696], [-3.28, 16.808, 17.804], [-5.518, 18.702, 17.335], [3.109, 12.766, 17.854], [0.951, 14.266, 17.312], [-0.817, 18.479, 17.112], [-2.826, 20.196, 17.661], [-7.152, 12.497, 17.852], [3.701, 15.893, 17.753], [1.869, 18.115, 17.826], [-2.278, 11.041, 17.961], [-4.806, 11.7, 19.96], [-6.721, 13.876, 20.017], [1.774, 7.894, 19.937], [-0.16, 10.1, 20.073], [-2.019, 12.625, 20.055], [-3.923, 14.906, 19.942], [-5.828, 17.115, 19.916], [2.665, 11.117, 20.016], [0.722, 13.459, 20.008], [-1.232, 15.84, 19.883], [-3.14, 18.202, 19.957], [-5.111, 20.33, 19.964], [3.477, 14.395, 20.016], [1.486, 16.604, 19.94], [-0.415, 19.008, 20.009], [-4.385, 13.179, 22.197], [-6.315, 15.45, 22.197], [2.24, 9.61, 22.197], [0.31, 11.881, 22.197], [-1.62, 14.152, 22.197], [-3.551, 16.423, 22.197], [-5.481, 18.695, 22.197], [3.074, 12.854, 22.197], [1.144, 15.126, 22.197], [-0.787, 17.397, 22.197], [-2.717, 19.668, 22.197], [-7.149, 12.205, 22.197], [3.908, 16.099, 22.197], [1.978, 18.37, 22.197], [-2.454, 10.908, 22.197], [-4.802, 11.556, 24.528], [-6.732, 13.828, 24.528], [1.824, 7.988, 24.528], [-0.107, 10.259, 24.528], [-2.037, 12.53, 24.528], [-3.968, 14.801, 24.528], [-5.898, 17.072, 24.528], [2.657, 11.232, 24.528], [0.727, 13.503, 24.528], [-1.203, 15.774, 24.528], [-3.134, 18.046, 24.528], [-5.064, 20.317, 24.528], [3.491, 14.477, 24.528], [1.561, 16.748, 24.528], [-0.37, 19.019, 24.528]]}, "run_times": ["search of a film's placings with PET-MAD (150 atoms): 160 s on 16 vCPUs (AMD EPYC).", "r²SCAN+rVV10 relaxation of a slab, 5 runs (60 to 150 atoms): 62 to 661 s each on 16 vCPUs (AMD EPYC, Intel Xeon)."]}